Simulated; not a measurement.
{"formula": "CoNi2Rh", "space_group": "I-4m2", "property": "relaxed structure and formation energy", "method": {"name": "r²SCAN", "program": "dft", "known_error": "On magnetic metals in our tests, it missed measured formation enthalpies by 0.08 eV per atom and volumes by 2% on average. Its competing phases and elements may have used any of our builds. Put on one zero, their energies agreed within 0.13 meV per atom in nine of ten, but about one magnetic run in fifty ended in another state."}, "notes": ["A learned potential took the relaxation's first steps, and DFT finished it. No distortion of lower symmetry was looked for, except any that an order of spins or orbitals brings, so the crystal may be unstable against one.", "The hull is built from a list of measured and predicted phases of these elements, in the same method. Most of those were relaxed by a learned potential and then loosely by DFT, which in a few left the potential's cell as it was.", "In our tests the cohesive energies of 22 transition metals missed by 0.4 eV per atom on average, and a compound carries its elements' errors in proportion.", "The states at the Fermi level are averaged over about 0.1 eV.", "A label such as Ni1 counts that element's sites, in the structure's order.", "The formation energy is relative to ferromagnetic fcc Co (lower in r²SCAN than its usual form), ferromagnetic fcc Ni and fcc Rh.", "Our list of phases has no other structure of this formula, so none was compared.", "r²SCAN puts the magnetic metals Cr, Fe and Co too low in energy beside many of their compounds, so one that has been made can seem unstable, most of all where that element is among its competing phases. In our tests, the formation energies of CoSb, Co₂P, Zr₂Co, HfCo₂, FeGe, FeSi and Cr₃Si lay about 0.1 to 0.2 eV per atom above measured ones, but those of Pt's alloys with Cr or Fe (CrPt₃, FePt, FePt₃ and Fe₃Pt) lay about as far below.", "The calculation leaves out spin–orbit coupling, which is strong on Rh, and can change or remove the moments, and with them the order and any gap.", "r²SCAN can give a metal moments that are too large, or that the real one lacks, and can choose the wrong order."], "values": {"formation_energy_eV_per_atom": -0.015, "energy_above_hull_meV_per_atom": 0, "cohesive_energy_eV_per_atom": 4.88, "band_gap_eV": 0.0, "states_at_fermi_level_per_eV_per_atom": 0.82, "unenhanced_sommerfeld_coefficient_mJ_per_K2_per_mol_of_atoms": 1.92, "density_g_per_cm3": 9.96, "volume_Å3_per_atom": 11.64, "magnetic_order": "ferromagnetic", "kind_of_order_is_decided_in_this_method": true, "net_moment_μB_per_formula_unit": 4.53, "dimensions_of_bonding": 3, "is_polar": false, "nearest_neighbours_Å": {"Co–Ni": 2.53, "Co–Rh": 2.53, "Ni–Ni": 2.53}, "neighbours": {"Co": "8 Ni (4 at 2.53 and 4 at 2.58 Å) and 4 Rh at 2.53 Å [cuboctahedron]", "Ni1": "4 Ni at 2.53 Å, 4 Rh at 2.53 Å and 4 Co at 2.58 Å [cuboctahedron]", "Ni2": "4 Co at 2.53 Å, 4 Ni at 2.53 Å and 4 Rh at 2.58 Å [cuboctahedron]", "Rh": "4 Co at 2.53 Å and 8 Ni (4 at 2.53 and 4 at 2.58 Å) [cuboctahedron]"}, "shortest_distances_of_other_pairs_Å": {"Co–Co": 3.65, "Rh–Rh": 3.65}, "lowest_mixture_of_other_formulas": [{"formula": "Co7Rh6", "space_group": "R-3m", "share_of_atoms": 0.406, "formation_energy_eV_per_atom": -0.029, "structure_is_from": "our own calculations"}, {"formula": "Ni4Rh", "space_group": "I4/m", "share_of_atoms": 0.312, "formation_energy_eV_per_atom": -0.002, "structure_is_from": "Alexandria"}, {"formula": "CoNi8", "space_group": "I4/mmm", "share_of_atoms": 0.281, "formation_energy_eV_per_atom": -0.007, "structure_is_from": "Alexandria"}], "energy_above_that_mixture_meV_per_atom": -1}, "structure": {"cell": {"a": 3.655, "c": 6.972}, "sites": [["Co", "2a", 0, 0, 0], ["Ni", "2b", 0, 0, 0.5], ["Ni", "2c", 0, 0.5, 0.25], ["Rh", "2d", 0, 0.5, 0.75]], "relaxed_in": "r²SCAN", "before_relaxation": {"source": "a calculated one from the Alexandria database", "space_group": "I-4m2", "cell": {"a": 3.643, "c": 7.195}, "sites": [["Co", "2a", 0, 0, 0], ["Ni", "2b", 0, 0, 0.5], ["Ni", "2c", 0, 0.5, 0.25], ["Rh", "2d", 0, 0.5, 0.75]]}}, "run_times": {"relaxation_and_ground_state": ["The learned potential PET-OMat, first guess at the structure, which DFT may not use (4 atoms): 10 s on 4 vCPUs (AMD EPYC).", "r²SCAN single point, 16 runs: from 7 s (4 atoms, 972 k-points, light settings) to 2.4 min (8 atoms, 968 k-points, spin-polarised) on 4 vCPUs (Intel Xeon), summing to 6.9 min.", "r²SCAN single point, 13 runs (8 atoms, spin-polarised): from 11 s to 28 s (both of those: 512 k-points, light settings) on 16 vCPUs, summing to 3.8 min.", "r²SCAN relaxation (4 atoms, 800 k-points, spin-polarised, 6 steps): 24 s on 4 vCPUs (Intel Xeon).", "r²SCAN relaxation, 4 runs (spin-polarised): from 11 s (8 atoms, 392 k-points, 5 steps) to 21 s (8 atoms, 968 k-points, 4 steps) on 16 vCPUs (AMD EPYC), summing to 74 s.", "r²SCAN single point with band energies (4 atoms, 4,500 k-points, bands at 392 k-points, spin-polarised): 20 s on 16 vCPUs (AMD EPYC).", "Together these used 1.9 vCPU-hours."]}}